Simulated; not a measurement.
{"formula": "MgO", "crystal": "MgO", "space_group": "Fm-3m", "property": "how much a point defect lowers the lattice thermal conductivity", "of": {"defect": "C on O's site", "site": "4b (0.5, 0.5, 0.5)", "charge": -2, "unpaired_electrons": 0, "guest's_distance_from_that_site_in_r²SCAN_Å": 0.0, "masses_amu": {"C": 12.0, "O": 16.0}, "1e20_per_cm3_as_percent_of_the_atoms": 0.092}, "series": ["Defects on O's site in MgO, at a charge of −2, as scatterers of heat", "C on O's site in MgO, at each charge, as a scatterer of heat", "C on O's site in different crystals, at a charge of −2, as a scatterer of heat"], "method": {"programs": "VASP 6.6.1 for the forces, phono3py 4.13 for three-phonon scattering and the Boltzmann equation, FourPhonon 1.3 for four-phonon scattering, and our own scripts for the sum over the three lowest branches, isotope scattering (by Tamura's formula), relaxations, force constants and T-matrix", "steps": ["The defect's spin and starting structure were taken from a separate search of ours in VASP, among several structures. By that search's energies in r²SCAN, set against HSE06's band edges, this is its stable charge for Fermi levels from 5.12 to 6.54 eV above the valence-band top, in a gap of 6.54 eV.", "It was relaxed in r²SCAN in supercells of 64 and 216 sites, and from r²SCAN's structure in HSE06 and in PBEsol in 64, each at that method's own lattice constants, in a uniform background charge. Since one k-point can distort a defect in the small supercell, r²SCAN relaxed it there with 4 symmetric ones, and the force that one alone then leaves was taken out of the other two methods' relaxations. Its distances and stretching constants are given for the large supercell in r²SCAN, and for the small one in the other two.", "In each of those, force constants were calculated for the guest and its first neighbours, and for any far-moved or spin-bearing atoms and their neighbours, by moves of ±0.02 Å, with symmetry used for equivalent atoms. In r²SCAN's small supercell that was done for the nearest 19 atoms, out to about the second neighbours, and every method takes the outer ones' part from there. HSE06 and PBEsol take the change from the small supercell to the large one from r²SCAN. Further out, to about 8 Å, the change in the force constants comes from the defect's strain and the pure crystal's third-order constants.", "Each phonon's rate of scattering is the T-matrix's, which holds to all orders for one defect in an endless crystal (after Mingo and others, 2010). It's averaged over the defect's orientations, multiplied by the concentration, and added to the phonon's other rates. A rate that is given for a frequency is a weighted mean over the phonons within about 12% of it, each scaled to it as the fourth power (or within about 20% and as the square, for the pure crystal's). So near a sharp resonance it can be far from the rate at that very frequency. Mass and bonds interfere, so their separate parts don't add up to the whole. A resonance here is a frequency at which one scattering channel's phase shift rises through an odd multiple of π/2, where that channel scatters as strongly as it can. It may be sharp or very broad, and is counted only if the shift goes on by at least 0.1π before it falls back. The shifts are found with the crystal's spectrum smoothed over about 0.2% of its highest frequency, so a resonance that needs a sharper feature of that spectrum, such as a flat band's edge, isn't counted. In 200 tests on coarser grids of frequencies and wavevectors, 96% gave the same result within 3%. In the others the lowest resonance moved by up to 60%, or was found on only one grid.", "The pure crystal was relaxed in each method, at 0 K and with no thermal expansion. HSE06's was relaxed in r²SCAN with the hybrid's change in the forces and stress added, as found in a supercell of 64 atoms.", "Its harmonic force constants come from moving each atom by ±0.02 Å, in r²SCAN in a supercell of 216 atoms. HSE06's and PBEsol's are those, plus the method's own difference from r²SCAN in 64 atoms. Each supercell has one k-point, away from Γ, and a cutoff of 420 eV. The dipoles' long-range part has VASP's Born charges in PBEsol, and the electronic permittivity in r²SCAN from our DFT code. It's multiplied by 1.01 in HSE06 and 0.92 in PBEsol, as fitted to their distant force constants.", "Its third- and fourth-order constants were fitted to the forces in small, randomly shaken supercells, in r²SCAN and in PBEsol. HSE06 has no fit of its own. It takes r²SCAN's, with the third order multiplied by 0.98, the ratio of the two methods' cubic forces in one shaken supercell.", "The conductivity is the lattice's alone, with three-phonon, four-phonon and natural isotope scattering, and is a mean over directions unless one is named. Relaxation times were summed over a mesh of 29,791 wavevectors, except in the three lowest branches, which our own script summed over 6,000 distinct ones that crowd towards Γ. There the three- and four-phonon rates are interpolated, with the three-phonon ones near Γ calculated on meshes two and four times as fine. For longer waves than were calculated, both are taken to fall as the square of the frequency. What the full solution of the Boltzmann equation adds to the relaxation times' result was taken from a mesh of 9,261 wavevectors, and the tunnelling between branches was added."], "known_error": "This method missed our pass mark against measurements at 300 K. For 11 impurities that give few free carriers, r²SCAN's added thermal resistivity is typically off by a factor of 1.6, either way, where the mark was 1.5. The worst three are off by 2.5 to 3, and the conductivity itself typically by 22%. Of 21 pairs of their samples that differ clearly, 15 are in the right order. A twelfth impurity gave no result. No oxide is in that check. It's much worse for dopants that give free carriers. For five in Si, 3C-SiC and GaN, the measured added resistivity is typically four times r²SCAN's, and can be far more, probably because the carriers' own scattering is left out. So these values aren't those of a crystal with that many free carriers. The change in the force constants is cut off beyond the nearest atoms, in every method alike. Against r²SCAN's own forces for a frozen sound wave, on ten dopants, that put the bonds' part of the scattering off by about 10% in the middle of the acoustic band, and by a typical factor of 1.5 (2.7 at worst) at the lowest frequencies tested, either way. Against published calculations of 12 defects, r²SCAN's added resistivity is within 40% for nine. For three shallow dopants it's about two to four times smaller than theirs, which we haven't explained."}, "results": {"r²SCAN": {"mean_conductivity_at_300_K_without_free_carriers_W_per_m_K": {"pure": 50.4, "1e17 per cm³": 50.3, "1e18 per cm³": 50.2, "1e19 per cm³": 49.3, "1e20 per cm³": 42.6, "1e21 per cm³": 26.5}, "defects_per_cm3_that_lower_it_by": {"a tenth": 5.6e+19, "half": "over 1e21"}, "with_1e20_defects_per_cm3": {"fall_at_300_K_percent": 15, "added_thermal_resistivity_at_300_K_m_K_per_kW": 3.6, "conductivity_at_300_K_with_part_of_the_scattering_W_per_m_K": {"the change of mass alone": 50.1, "the change of the bonds alone": 42.4}, "other_conductivities_W_per_m_K": {"at 200 K": {"pure": 81.8, "with_defects": 65.3}, "at 400 K": {"pure": 36.0, "with_defects": 31.8}, "at 600 K": {"pure": 22.3, "with_defects": 20.7}, "with boundaries that limit free paths to 20 nm, at 300 K": {"pure": 19.7, "with_defects": 16.9}, "with boundaries that limit free paths to 100 nm, at 300 K": {"pure": 32.9, "with_defects": 27.2}, "with boundaries that limit free paths to 1000 nm, at 300 K": {"pure": 44.2, "with_defects": 36.8}}, "below_which_half_of_the_heat_is_carried_by_relaxation_times_at_300_K": {"frequency_THz": {"pure": 6.9}, "free_path_nm": {"pure": 33}}, "mean_scattering_rates_of_phonons_at_300_K_per_ns": {"2 THz": {"by_the_defects": 0.083, "by_their_mass_alone": 0.0022, "by_their_bonds_alone": 0.091, "in_the_pure_crystal": 55}, "3 THz": {"by_the_defects": 0.47, "by_their_mass_alone": 0.01, "by_their_bonds_alone": 0.56, "in_the_pure_crystal": 140}, "4 THz": {"by_the_defects": 2.6, "by_their_mass_alone": 0.03, "by_their_bonds_alone": 3.0, "in_the_pure_crystal": 300}, "6 THz": {"by_the_defects": 45, "by_their_mass_alone": 0.12, "by_their_bonds_alone": 48, "in_the_pure_crystal": 330}, "8 THz": {"by_the_defects": 160, "by_their_mass_alone": 0.18, "by_their_bonds_alone": 160, "in_the_pure_crystal": 370}, "12 THz": {"by_the_defects": 160, "by_their_mass_alone": 8.1, "by_their_bonds_alone": 160, "in_the_pure_crystal": 540}}}, "lowest_resonance": {"frequency_THz": 7.2}, "the_guest's_neighbours": [{"to": "6 Mg", "distance_Å": 2.05, "stretching_constant_eV_per_Å2": 7.2}], "O's_neighbours_in_the_pure_crystal": [{"to": "6 Mg", "distance_Å": 2.1, "stretching_constant_eV_per_Å2": 1.4}], "principal_stiffnesses_against_moving_that_atom_alone_eV_per_Å2": {"C": [23.0, 23.0, 23.0], "O in the pure crystal": [12.7, 12.7, 12.7]}}, "HSE06": {"mean_conductivity_at_300_K_without_free_carriers_W_per_m_K": {"pure": 51.2, "1e17 per cm³": 51.2, "1e18 per cm³": 51.1, "1e19 per cm³": 50.1, "1e20 per cm³": 42.9, "1e21 per cm³": 26.4}, "defects_per_cm3_that_lower_it_by": {"a tenth": 5.2e+19, "half": "over 1e21"}, "with_1e20_defects_per_cm3": {"fall_at_300_K_percent": 16, "added_thermal_resistivity_at_300_K_m_K_per_kW": 3.8, "conductivity_at_300_K_with_part_of_the_scattering_W_per_m_K": {"the change of mass alone": 51.0, "the change of the bonds alone": 42.7}, "other_conductivities_W_per_m_K": {"at 200 K": {"pure": 83.3, "with_defects": 65.6}, "at 400 K": {"pure": 36.7, "with_defects": 32.1}, "at 600 K": {"pure": 22.6, "with_defects": 20.9}, "with boundaries that limit free paths to 20 nm, at 300 K": {"pure": 19.8, "with_defects": 16.8}, "with boundaries that limit free paths to 100 nm, at 300 K": {"pure": 33.2, "with_defects": 27.1}, "with boundaries that limit free paths to 1000 nm, at 300 K": {"pure": 44.8, "with_defects": 36.8}}, "below_which_half_of_the_heat_is_carried_by_relaxation_times_at_300_K": {"frequency_THz": {"pure": 6.8}, "free_path_nm": {"pure": 34}}, "mean_scattering_rates_of_phonons_at_300_K_per_ns": {"2 THz": {"by_the_defects": 0.15, "by_their_mass_alone": 0.0022, "by_their_bonds_alone": 0.16, "in_the_pure_crystal": 53}, "3 THz": {"by_the_defects": 0.72, "by_their_mass_alone": 0.011, "by_their_bonds_alone": 0.83, "in_the_pure_crystal": 130}, "4 THz": {"by_the_defects": 3.5, "by_their_mass_alone": 0.031, "by_their_bonds_alone": 4.1, "in_the_pure_crystal": 290}, "6 THz": {"by_the_defects": 61, "by_their_mass_alone": 0.12, "by_their_bonds_alone": 65, "in_the_pure_crystal": 330}, "8 THz": {"by_the_defects": 170, "by_their_mass_alone": 0.18, "by_their_bonds_alone": 170, "in_the_pure_crystal": 370}, "12 THz": {"by_the_defects": 170, "by_their_mass_alone": 8.1, "by_their_bonds_alone": 170, "in_the_pure_crystal": 540}}}, "lowest_resonance": {"frequency_THz": 7.1}, "the_guest's_neighbours": [{"to": "6 Mg", "distance_Å": 2.05, "stretching_constant_eV_per_Å2": 7.1}], "O's_neighbours_in_the_pure_crystal": [{"to": "6 Mg", "distance_Å": 2.1, "stretching_constant_eV_per_Å2": 1.3}], "principal_stiffnesses_against_moving_that_atom_alone_eV_per_Å2": {"C": [23.1, 23.1, 23.1], "O in the pure crystal": [12.8, 12.8, 12.8]}}, "PBEsol": {"mean_conductivity_at_300_K_without_free_carriers_W_per_m_K": {"pure": 50.5, "1e17 per cm³": 50.5, "1e18 per cm³": 50.4, "1e19 per cm³": 49.3, "1e20 per cm³": 41.7, "1e21 per cm³": 24.9}, "defects_per_cm3_that_lower_it_by": {"a tenth": 4.8e+19, "half": 9.5e+20}, "with_1e20_defects_per_cm3": {"fall_at_300_K_percent": 17, "added_thermal_resistivity_at_300_K_m_K_per_kW": 4.2, "conductivity_at_300_K_with_part_of_the_scattering_W_per_m_K": {"the change of mass alone": 50.3, "the change of the bonds alone": 41.5}, "other_conductivities_W_per_m_K": {"at 200 K": {"pure": 81.1, "with_defects": 62.8}, "at 400 K": {"pure": 36.2, "with_defects": 31.4}, "at 600 K": {"pure": 22.3, "with_defects": 20.5}, "with boundaries that limit free paths to 20 nm, at 300 K": {"pure": 20.0, "with_defects": 16.9}, "with boundaries that limit free paths to 100 nm, at 300 K": {"pure": 33.5, "with_defects": 27.1}, "with boundaries that limit free paths to 1000 nm, at 300 K": {"pure": 44.8, "with_defects": 36.3}}, "below_which_half_of_the_heat_is_carried_by_relaxation_times_at_300_K": {"frequency_THz": {"pure": 6.9}, "free_path_nm": {"pure": 30}}, "mean_scattering_rates_of_phonons_at_300_K_per_ns": {"2 THz": {"by_the_defects": 0.15, "by_their_mass_alone": 0.0024, "by_their_bonds_alone": 0.16, "in_the_pure_crystal": 55}, "3 THz": {"by_the_defects": 0.77, "by_their_mass_alone": 0.011, "by_their_bonds_alone": 0.89, "in_the_pure_crystal": 150}, "4 THz": {"by_the_defects": 3.8, "by_their_mass_alone": 0.034, "by_their_bonds_alone": 4.5, "in_the_pure_crystal": 290}, "6 THz": {"by_the_defects": 64, "by_their_mass_alone": 0.14, "by_their_bonds_alone": 68, "in_the_pure_crystal": 310}, "8 THz": {"by_the_defects": 160, "by_their_mass_alone": 0.2, "by_their_bonds_alone": 160, "in_the_pure_crystal": 350}, "12 THz": {"by_the_defects": 180, "by_their_mass_alone": 9.5, "by_their_bonds_alone": 180, "in_the_pure_crystal": 550}}}, "lowest_resonance": {"frequency_THz": 7.0}, "the_guest's_neighbours": [{"to": "6 Mg", "distance_Å": 2.06, "stretching_constant_eV_per_Å2": 6.8}], "O's_neighbours_in_the_pure_crystal": [{"to": "6 Mg", "distance_Å": 2.1, "stretching_constant_eV_per_Å2": 1.3}], "principal_stiffnesses_against_moving_that_atom_alone_eV_per_Å2": {"C": [21.6, 21.6, 21.6], "O in the pure crystal": [11.9, 11.9, 11.9]}}}, "agreement": "At 300 K, 1e20 of these defects per cm³ lower the mean conductivity by 15% in r²SCAN, 16% in HSE06 and 17% in PBEsol. So the methods agree closely on the added resistivity, whose largest value is 1.15 times the smallest. Beside that of the O that it replaces, the guest's mean stiffness is 81% higher in r²SCAN, 81% higher in HSE06 and 82% higher in PBEsol. In every method the change of the bonds alone scatters more than that of mass. The lowest resonance is at 7.2 THz in r²SCAN, 7.1 THz in HSE06 and 7.0 THz in PBEsol.", "structure": {"host": {"cell_in_Å": {"r²SCAN": {"a": 4.193}, "HSE06": {"a": 4.197}, "PBEsol": {"a": 4.208}}, "sites_in_r²SCAN": [["Mg", "4a", 0.0, 0.0, 0.0], ["O", "4b", 0.5, 0.5, 0.5]], "starting_structure": "a measured one from the Crystallography Open Database"}, "the_guest's_place_in_r²SCAN_as_fractions_of_the_cell": [0.5, 0.5, 0.5], "nearby_atoms_in_r²SCAN_in_Å_from_the_guest_with_x_along_a_and_y_in_the_plane_of_a_and_b": [["C", 0.0, 0.0, 0.0], ["Mg", 0.0, 0.0, -2.05], ["Mg", 0.0, -2.05, 0.0], ["Mg", 2.05, 0.0, 0.0], ["Mg", 0.0, 0.0, 2.05], ["Mg", -2.05, 0.0, 0.0], ["Mg", 0.0, 2.05, 0.0], ["O", 2.18, 2.18, 0.0], ["O", -2.18, -2.18, 0.0], ["O", -2.18, 0.0, -2.18], ["O", 0.0, 2.18, -2.18], ["O", 2.18, 0.0, 2.18], ["O", 0.0, -2.18, 2.18], ["O", 2.18, -2.18, 0.0], ["O", 0.0, -2.18, -2.18], ["O", 2.18, 0.0, -2.18], ["O", -2.18, 2.18, 0.0], ["O", -2.18, 0.0, 2.18], ["O", 0.0, 2.18, 2.18]]}, "notes": {"on all the methods": ["These values are for this defect alone, spread at random, with no clusters or precipitates. The higher concentrations may be far more than the crystal can dissolve.", "A charged defect comes with free carriers or with other defects that balance its charge, and their own scattering is left out, as is any heat that carriers conduct. For a shallow dopant, the free carriers can scatter more than the dopant does.", "The charge's pull on the ions is included only within the supercell. In 16 tests in r²SCAN, carrying it on to 11 Å by Coulomb's law typically raised the added resistivity by about 10% (from −4 to +21%), so it's probably a little low here, unless other charges screen that pull. The rates at the lowest frequencies typically rose by half, and at most nearly threefold, while some others fell. In 56 more tests it moved the lowest resonance by over 10% in about a tenth, and at most by a factor of two.", "Spin–orbit coupling is left out.", "In r²SCAN, the added resistivity at 1e20 per cm³ changes by 0.76% without the finest mesh of wavevectors, by relaxation times, and by 13% if the second neighbours' own force constants come from the strain alone.", "The pure crystal's own force constants and scattering rates were calculated once beforehand, in 138 core-hours, which the runs below leave out.", "VASP prints its BRMIX warning once in a charged cell's first, rough run, since that starts from neutral atoms' density. That one is harmless."]}, "run_times": ["r²SCAN relaxation in VASP, 2 runs (64 to 216 atoms): 216 to 1,421 s each on 32 vCPUs (AMD EPYC).", "r²SCAN relaxation in VASP (64 atoms): 39 s on 16 vCPUs (Intel Xeon).", "r²SCAN force constants in VASP (64 atoms): 625 s on 16 vCPUs (AMD EPYC).", "the change in the force constants, and the supercell's stability, 4 runs: 2 s each on 4 vCPUs (AMD EPYC, Intel Xeon).", "r²SCAN force constants in VASP (216 atoms): 1,913 s on 32 vCPUs (AMD EPYC).", "the T-matrix, and the Boltzmann equation in phono3py, 3 runs: 266 to 405 s each on 16 vCPUs (AMD EPYC, Intel Xeon).", "the scattering's phase shifts, for any resonances, 3 runs: 61 to 88 s each on 16 vCPUs (AMD EPYC, Intel Xeon).", "HSE06 relaxation in VASP (64 atoms): 205 s on 16 vCPUs (AMD EPYC).", "HSE06 force constants in VASP (64 atoms): 702 s on 16 vCPUs (Intel Xeon).", "PBEsol relaxation in VASP (64 atoms): 52 s on 16 vCPUs (Intel Xeon).", "PBEsol force constants in VASP (64 atoms): 167 s on 16 vCPUs (Intel Xeon)."]}